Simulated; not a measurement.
{"formula": "Rh3IrSn4", "space_group": "Pm", "property": "Mössbauer parameters", "of": {"nucleus": "119Sn"}, "method": {"name": "r²SCAN", "program": "dft", "known_error": "In our tests its isomer shifts missed 27 measured ones by 0.12 mm/s on average, and its splittings were typically a quarter off, and too large for tin(II)."}, "notes": ["The parameters are for atoms at rest. Velocities are for the γ ray of 23.87 keV. The splitting has the sign of eQVzz, for the excited level's tabulated quadrupole moment Q of −132 mb (Stone, IAEA, INDC(NDS)-0833, 2021). A site's number counts its element's sites in the structure's order.", "The isomer shift is against CaSnO₃ or SnO₂, from the density at the nucleus by a straight line that is fitted to the measured shifts of 27 sites. How well it ranks similar crystals hasn't been tested.", "Spin–orbit coupling is left out, which can move the gradients at and beside Ir and Sn. In our tests it moved some heavy elements' by next to nothing, and Bi's in Bi₂Se₃ by over half."], "values": {"sites": {"Sn1": {"isomer_shift_mm_per_s": 1.69, "quadrupole_splitting_mm_per_s": -0.44, "Vzz_1e21_V_per_m2": 5.28, "asymmetry": 0.18, "Vzz_axis": "at 72° to its shortest bond (to Rh)"}, "Sn2": {"isomer_shift_mm_per_s": 1.69, "quadrupole_splitting_mm_per_s": -0.66, "Vzz_1e21_V_per_m2": 7.77, "asymmetry": 0.33, "Vzz_axis": "at 80° to its shortest bond (to Rh)"}, "Sn3": {"isomer_shift_mm_per_s": 1.73, "quadrupole_splitting_mm_per_s": -0.45, "Vzz_1e21_V_per_m2": 5.45, "asymmetry": 0.12, "Vzz_axis": "at 70° to its shortest bond (to Rh)"}, "Sn4": {"isomer_shift_mm_per_s": 1.74, "quadrupole_splitting_mm_per_s": -0.64, "Vzz_1e21_V_per_m2": 7.45, "asymmetry": 0.49, "Vzz_axis": "at 79° to its shortest bond (to Rh)"}}, "mean_isomer_shift_mm_per_s": 1.71}, "structure": {"cell": {"a": 5.781, "b": 3.927, "c": 6.665, "beta": 89.98}, "sites": [["Rh", "1a", 0, 0, 0], ["Rh", "1a", 0.4997, 0, 0.0529], ["Rh", "1b", 0.5125, 0.5, 0.5008], ["Ir", "1b", 0.0128, 0.5, 0.5517], ["Sn", "1a", 0.2896, 0, 0.6909], ["Sn", "1a", 0.7909, 0, 0.3615], ["Sn", "1b", 0.2221, 0.5, 0.1888], ["Sn", "1b", 0.7229, 0.5, 0.8639]], "relaxed_in": "r²SCAN", "starting_structure": "a guess, made by putting other elements into another crystal's structure, and relaxing or resizing it with learned potentials"}, "ground_state": {"method": "r²SCAN", "program": "dft", "energy_above_hull_meV_per_atom": 1, "magnetic_order": "none"}, "notes_on_the_results": {"notes": ["By Löwdin's projections, Sn2's valence shell holds 1.40 s and 2.51 p electrons, of which the p orbital along the axis of Vzz holds 0.80 electrons, and the two across it 0.86 each on average; Sn3's valence shell holds 1.40 s and 2.49 p electrons, of which the p orbital along the axis of Vzz holds 0.80 electrons, and the two across it 0.85 each on average; Sn4's valence shell holds 1.40 s and 2.50 p electrons, of which the p orbital along the axis of Vzz holds 0.79 electrons, and the two across it 0.85 each on average. These counts move charge from anions to cations, so they compare only between sites with like neighbours, and to about 0.03 electron. In our tests an imbalance of under 0.2 electron followed the gradient poorly. In a few test crystals an s electron was worth about +3.6 mm/s of shift, and a p electron −0.4."]}, "run_times": {"this_property": ["r²SCAN single point with electric field gradients, 2 runs (8 atoms): 37 s (1,200 k-points) and 67 s (2,548 k-points) on 16 vCPUs (AMD EPYC).", "r²SCAN single point (8 atoms, 600 k-points): 24 s on 16 vCPUs (AMD EPYC).", "Together these used 34 vCPU-minutes."]}}